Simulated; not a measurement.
{"formula": "LaPt4Zn", "space_group": "F-43m", "property": "orbital make-up of the electronic states", "method": {"name": "r²SCAN, with Löwdin's projections of the states", "program": "our DFT code", "known_error": "In our tests on 61 crystals, our DFT code and VASP agreed within 0.05 eV on a centre and 1 point on a share nine times in ten, but another choice of orbitals often changes a share by 10 to 60% of itself, and typically moves a centre by 0.1 eV, or by 0.3 for an early metal's d and 0.7 for a metal's p."}, "notes": ["Our DFT code projects the states on free atoms' orbitals, made orthogonal by Löwdin's method, and our own script averages over energy, so counts and shares are approximate.", "A shell's centre is the mean energy of the middle 80% of its filled states, over all its element's atoms, and its marks are the means around their 10% and 90% points. Its count includes its share of the bonds, so a formally empty shell has one too.", "In our tests against measurement (in arXiv:1505.05245 and arXiv:2007.11150), r²SCAN put the d states of Zn and Cd 1.6 to 3.2 eV too high.", "Energies are from the Fermi level, and states are counted down to −12 eV, or −17 for La 5d and Zn 3d. A shell may have gaps between its marks, so its centre is a mean and needn't be a level. Weight in a distant band can pull a mark far out, and the centre too.", "Densities of states are of both spins, and are converged to about 5%, except beside narrow peaks and in dips. Those at the Fermi level are averaged over about 0.1 eV, so beside a steep edge they take in its tail.", "The rest of the states lies in shells that aren't named, such as most elements' outer s, or in no orbital, as between the atoms. Most metals' empty p shells aren't projected on, so their neighbours' counts and shares take in part of that weight.", "The d shell of La is wide enough to take in part of the neighbours' states, so its weight in the filled states and at the Fermi level can be too high.", "The f shell of La is empty in the free atom, so its count is mixed in from other states, and its weight in the filled states and at the Fermi level depends much on the projection.", "These states are calculated without spin–orbit coupling, which would split Pt 5d."], "values": {"filled_shells": {"La 5d": {"electrons_per_atom": 2.4, "centre_eV": -3.2, "lower_mark_eV": -6.0, "upper_mark_eV": -0.7}, "La 4f": {"electrons_per_atom": 0.2, "centre_eV": -2.12, "lower_mark_eV": -4.8, "upper_mark_eV": -0.3}, "Pt 5d": {"electrons_per_atom": 9.0, "centre_eV": -3.18, "lower_mark_eV": -5.5, "upper_mark_eV": -1.1}, "Zn 3d": {"electrons_per_atom": 10.0, "centre_eV": -7.24, "lower_mark_eV": -7.3, "upper_mark_eV": -7.1}}, "states_at_the_fermi_level_per_eV_per_atom": 0.35, "mean_states_per_eV_per_atom_in_ranges_from_the_fermi_level": {"−1.5 to 0 eV": 0.76, "−0.3 to 0 eV": 0.43, "0 to 0.3 eV": 0.27, "0 to 1.5 eV": 0.36}, "shares_at_the_fermi_level_percent": {"Pt 5d": 61, "La 5d": 7, "La 4f": 4, "the rest": 28}, "states_at_the_fermi_level_per_eV_per_atom_of_its_element": {"La 5d": 0.14, "La 4f": 0.075, "Pt 5d": 0.32, "Zn 3d": 0.002}}, "structure": {"cell": {"a": 7.614}, "sites": [["La", "4a", 0, 0, 0], ["Pt", "16e", 0.6241, 0.6241, 0.6241], ["Zn", "4c", 0.25, 0.25, 0.25]], "relaxed_in": "r²SCAN", "starting_structure": "a calculated one from the Alexandria database"}, "ground_state": {"method": "r²SCAN", "program": "our DFT code", "energy_above_hull_meV_per_atom": 81, "magnetic_order": "none"}, "notes_on_the_results": {"notes": ["Within 1.5 eV of the Fermi level the density of states, per eV and atom and averaged over about 0.1 eV, is highest (1.25) at the lower end of that range. Within 1.5 eV of the Fermi level it is lowest (0.24) at +0.35 eV.", "The remaining notes are on the crystal's structure and ground state.", "The crystal lies 81 meV per atom above another structure of this formula, one built by analogy with a form of LaNi₄Al, in space group Cmmm."]}, "run_times": {"this_property": ["Our DFT code, r²SCAN single point with density of states (6 atoms, 8×8×8 k-mesh, 15×15×15 k-mesh for the density of states): 28 s on 4 vCPUs (AMD EPYC)."]}}